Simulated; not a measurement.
{"formula": "Ba5Ta4O15", "space_group": "P-3m1", "property": "the electronic and static permittivities, Born charges and optical vibrations at Γ", "method": {"name": "the dielectric response, starting from the crystal as relaxed in revPBE", "program": "our DFT code", "run_in": "revPBE", "as_run": ["Our DFT code calculated the response to a field and the vibrations at Γ by perturbation theory in revPBE, for the relaxed crystal."], "by_quantity": ["birefringence: revPBE, of the electrons alone, at long wavelengths; in size", "refractive index: revPBE, of the electrons alone, at long wavelengths"], "in_general": "Perturbation theory gives the electronic permittivity and, except in most magnets, the Born charges. Where it can't take the ground state's functional, another stands in. Harmonic vibrations give the ions' part. Against measurements, r²SCAN's electronic permittivity was typically 5% off (HSE06's 2%), at worst 31% high or 66% low, and the top frequency 3%. Across 120 crystals, r²SCAN's static permittivity was typically 4% off below 20, and 21% above. Our DFT code gives the electrons' response and force constants. A repeat uses VASP. Our own scripts take slopes where runs give only forces or Berry phases, impose symmetry and sum rules, find the modes, and apply Gonze and Lee's formulas."}, "notes": ["Our DFT code calculated the response to a field and the vibrations at Γ by perturbation theory in revPBE, for the relaxed crystal."], "structure": {"cell": {"a": 5.879, "c": 12.067}, "sites": [["Ba", "1a", 0, 0, 0], ["Ba", "2d", "1/3", "2/3", 0.2109], ["Ba", "2d", "1/3", "2/3", 0.5672], ["Ta", "2c", 0, 0, 0.3122], ["Ta", "2d", "1/3", "2/3", 0.8969], ["O", "3e", 0.5, 0, 0], ["O", "6i", 0.1623, 0.8377, 0.3844], ["O", "6i", 0.1695, 0.8305, 0.8105]], "relaxed_in": "revPBE", "starting_structure": "a measured one from the Crystallography Open Database"}, "values": {"electronic_permittivity": 4.64, "static_permittivity": 78.7, "refractive_index": 2.153, "birefringence": 0.123, "lowest_optical_vibration_at_Γ_in_cm⁻¹": 49, "highest_vibration_at_Γ_without_the_longitudinal_shift_in_cm⁻¹": 819, "highest_vibration_at_Γ_with_the_longitudinal_shift_in_cm⁻¹": 823}, "notes_on_the_results": {"notes": ["Electronic permittivity ε∞, with the ions held: 4.81 in the plane of a and b and 4.29 along c, with a mean of 4.64. Well below the gap and above the vibrations, the mean gives a refractive index of 2.153, and the birefringence is 0.123, with the lower index for a field along c.", "Born charges in e, as means over directions, with their range over an element's sites: Ba +2.65 to +3.14, Ta +5.67 to +7.00, O −2.95 to −2.39.", "Static permittivity, with the ions free and the cell held: 105 in the plane of a and b and 26.0 along c, with a mean of 78.7. Of the 74.1 that the ions add to the mean, 28.0 comes from the vibration at 49 cm⁻¹ (kinetic energy 72% Ba, 14% O and 13% Ta), 24.7 from that at 105 cm⁻¹ (51% O and 48% Ba) and 9.24 from that at 154 cm⁻¹ (59% Ta and 31% O). The polar vibrations' mean frequency, weighted by what each adds and taken over inverse squares, is 70 cm⁻¹.", "Optical vibrations at Γ, without the longitudinal shift, run from 49 to 819 cm⁻¹, and number 69. The lowest one's kinetic energy is 72% Ba, 14% O and 13% Ta, and the highest one's 98% O. With the field that a long polar wave brings, the highest frequency in any direction is 823 cm⁻¹."]}, "run_times": {"this_calculation": ["Our DFT code, revPBE DFPT Γ-point phonons, permittivity and Born charges with their ground state (24 atoms, 36 k-points, further k-points of its own for the field's response): 26 s on 16 vCPUs (AMD EPYC).", "Our DFT code, revPBE DFPT Γ-point phonons with their ground state (24 atoms, 108 k-points): 46 s on 16 vCPUs (AMD EPYC).", "Together these used 19 vCPU-minutes."]}}